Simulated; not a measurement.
{"material": "amorphous Zn₅₇In₂₉Mg₈Ga₆ oxide", "family": "amorphous oxide semiconductors", "design": {"base": "Zn", "second": "Ga", "second_percent": 6, "third": "In", "third_percent": 29, "fourth": "Mg", "fourth_percent": 8}, "nominal_atomic_percent": {"Ga": 2.76, "In": 13.33, "Mg": 3.68, "O": 54.02, "Zn": 26.21}, "method": "One cell of this glass, which learned potentials quenched from the melt and DFT then relaxed. One cell's values scatter about the glass's. Springs kept the hot anions from pairing. So fast a quench leaves more disorder than a real glass has, and the composition may really crystallise or unmix. VASP then calculated the cells in r²SCAN+rVV10 at one k-point, without spin. A cell counts as relaxed if no force is over 0.15 eV/Å. A learned potential proposes how the ions follow a strain or a field, and directions in which it slides are pinned. That can leave one cell's modulus a fifth too high. The moduli are Voigt's averages, an upper bound. Neighbours are counted within 1.32 times the cation's usual distance to its three nearest anions, and their means are over the cations. The mean bond length averages each kind of bond's median. The formation energy is from the elements' crystals and molecules, whose runs had their own cutoff and k-meshes, with no correction. The electrons' responses are plain r²SCAN's. ε∞ is from our DFT code, by perturbation theory on a 3×3×3 mesh, with the cells as VASP had relaxed them. The ions' part of κ is VASP's, with Born charges from a finite field at one k-point. The spectrum is VASP's, of independent electrons on a 3×3×3 mesh, with the empty bands raised by HSE06's shift. Tauc's line is fitted where α is 30,000 to 200,000 per cm, and no gap is given where it ends well below the cells' lowest transitions. The index is at 633 nm, from our DFT code's ε∞, with that spectrum's dispersion.", "check_against_measurements": {"summary": "Against measurements on dense films and bulk glasses of oxides and oxynitrides, this method's mean error, and its root-mean-square error in a change, were: density 1% low and 5% (45 cases); Young's modulus 18% low and 21% (29 cases); index 1% high and 3% (34 cases); dielectric constant κ 3% low and 37% (76 cases); Tauc gap 13% low and 23% (31 cases, and 1 with no value). Over amorphous materials of all sorts, they were 1% high and 2% for 50 bond lengths, and 1% high and 13% for 53 coordination numbers. No formation energy or thermal conductivity was compared. Those cases had ε∞ from VASP's finite field at one k-point, so the index and κ with our DFT code's ε∞ haven't been compared with measurements.", "properties": {"density": {"bar": "met", "least_change_taken_as_resolved": "12%"}, "Young's modulus": {"bar": "missed, with an error in a change of 21% (23% among films), against a bar of 11% and 64% for predicting no change", "least_change_taken_as_resolved": "26%"}, "refractive index": {"bar": "missed, with an error in a change of 4.1% among films, against a bar of 3.5% and 19% for predicting no change", "least_change_taken_as_resolved": "7%"}, "dielectric constant κ": {"bar": "missed, with an error in a change of 37% (45% among films), against a bar of 15% and 90% for predicting no change", "least_change_taken_as_resolved": "57%"}, "mean bond length": {"bar": "missed, with an error in a change of 2.7% among films, against a bar of 2% and 22% for predicting no change", "least_change_taken_as_resolved": "4%"}, "mean coordination number": {"bar": "missed, with an error in a change of 13% (15% among films), against a bar of 10% and 69% for predicting no change", "least_change_taken_as_resolved": "17%"}}}, "atoms_in_the_cell": {"Ga": 3, "In": 13, "Mg": 4, "O": 54, "Zn": 26}, "density_g_per_cm3": 5.771, "youngs_modulus_gpa": 101.493, "mean_coordination": 4.63, "mean_bond_length_angstrom": 2.035, "formation_energy_ev_per_atom": -1.758, "static_dielectric_constant": 12.681, "refractive_index": 2.103, "bulk_modulus_gpa": 110.325, "shear_modulus_gpa": 37.683, "electronic_dielectric_constant": 4.166, "hse06_gap_between_levels_at_gamma_ev": 2.369, "failures": [], "structure_from_the_learned_potential": {"cubic_cell_side_angstrom": 10.814, "positions_angstrom": {"Ga": [[9.856, 2.827, 3.374], [7.117, 4.737, 3.966], [1.141, 1.386, 9.018]], "In": [[2.475, 6.918, 9.561], [3.115, 3.778, 9.667], [4.65, 4.974, 1.267], [9.075, 0.782, 0.601], [5.784, 8.023, 3.492], [4.233, 10.64, 8.576], [6.487, 1.604, 3.332], [6.529, 2.827, 6.869], [8.905, 3.083, 9.246], [3.603, 2.244, 6.54], [8.103, 4.255, 1.261], [0.908, 3.601, 1.076], [7.916, 10.515, 8.283]], "Mg": [[1.475, 6.74, 5.8], [3.683, 1.385, 0.783], [6.794, 6.003, 6.449], [10.0, 6.521, 2.947]], "O": [[3.705, 0.134, 6.519], [10.125, 9.924, 1.462], [2.383, 2.634, 4.83], [7.365, 7.39, 9.468], [1.996, 2.206, 10.623], [6.003, 1.429, 5.326], [3.87, 8.542, 9.249], [6.139, 6.304, 4.641], [10.026, 3.777, 7.652], [7.643, 4.286, 5.699], [5.491, 3.99, 3.206], [4.251, 9.273, 4.303], [4.154, 5.576, 10.029], [7.019, 9.28, 4.73], [2.149, 2.894, 8.019], [6.049, 9.793, 7.658], [10.193, 1.402, 9.653], [8.549, 6.783, 6.714], [6.602, 5.467, 0.528], [2.166, 6.012, 7.701], [9.64, 6.986, 1.015], [7.892, 10.277, 10.276], [4.599, 3.076, 0.244], [10.794, 7.605, 9.321], [1.067, 7.124, 3.555], [4.977, 1.867, 8.321], [8.217, 5.656, 2.863], [4.514, 1.292, 2.665], [1.493, 5.078, 10.405], [0.576, 0.869, 7.129], [2.725, 4.153, 2.243], [4.279, 6.714, 2.474], [5.414, 6.448, 7.653], [7.541, 0.29, 2.146], [9.781, 4.226, 0.03], [7.689, 2.425, 0.128], [6.986, 3.953, 8.691], [9.472, 8.324, 3.945], [8.019, 3.057, 3.092], [1.918, 7.948, 0.553], [2.94, 5.678, 5.124], [10.551, 1.874, 1.9], [1.519, 10.517, 4.02], [1.979, 10.52, 9.085], [0.345, 5.151, 5.653], [10.12, 1.88, 4.851], [4.791, 3.924, 6.35], [10.791, 4.378, 2.904], [2.499, 10.72, 1.453], [9.341, 9.348, 7.352], [8.13, 1.643, 7.62], [1.256, 8.64, 6.155], [6.833, 8.531, 1.759], [4.759, 0.001, 10.657]], "Zn": [[2.8, 9.554, 5.59], [5.687, 8.091, 8.635], [6.364, 10.138, 0.659], [4.443, 5.453, 4.127], [0.505, 9.735, 7.607], [6.024, 2.532, 9.886], [8.398, 9.448, 2.802], [3.894, 5.571, 6.894], [2.846, 9.595, 10.729], [1.551, 4.536, 4.17], [5.679, 10.325, 5.715], [9.817, 1.983, 6.727], [1.092, 1.186, 5.206], [7.709, 7.228, 0.603], [6.159, 5.609, 9.367], [3.458, 10.484, 3.08], [9.039, 7.615, 8.441], [1.028, 4.428, 7.394], [10.751, 8.487, 0.348], [10.517, 5.958, 10.367], [2.428, 7.191, 2.28], [3.662, 2.861, 3.37], [0.759, 0.182, 2.174], [8.533, 8.455, 5.66], [0.455, 8.879, 4.227], [9.376, 5.067, 6.264]]}}, "structure_relaxed_by_dft": {"cubic_cell_side_angstrom": 10.788, "positions_angstrom": {"Ga": [[9.833, 2.825, 3.372], [7.098, 4.722, 3.958], [1.132, 1.381, 8.995]], "In": [[2.465, 6.902, 9.537], [3.117, 3.762, 9.631], [4.644, 4.966, 1.261], [9.049, 0.778, 0.608], [5.784, 7.99, 3.484], [4.214, 10.614, 8.549], [6.463, 1.613, 3.322], [6.498, 2.825, 6.861], [8.871, 3.078, 9.221], [3.586, 2.227, 6.507], [8.096, 4.263, 1.261], [0.895, 3.599, 1.06], [7.893, 10.488, 8.267]], "Mg": [[1.452, 6.716, 5.806], [3.669, 1.383, 0.784], [6.797, 5.998, 6.439], [9.975, 6.504, 2.932]], "O": [[3.685, 0.125, 6.496], [10.102, 9.906, 1.473], [2.361, 2.628, 4.813], [7.361, 7.37, 9.429], [1.991, 2.201, 10.598], [5.975, 1.433, 5.316], [3.86, 8.518, 9.225], [6.12, 6.287, 4.645], [9.998, 3.757, 7.634], [7.618, 4.271, 5.698], [5.468, 3.975, 3.188], [4.256, 9.238, 4.294], [4.142, 5.568, 10.005], [7.015, 9.257, 4.71], [2.149, 2.879, 7.993], [6.026, 9.777, 7.636], [10.158, 1.398, 9.638], [8.556, 6.76, 6.694], [6.588, 5.461, 0.529], [2.147, 5.986, 7.689], [9.621, 6.967, 0.999], [7.868, 10.249, 10.259], [4.583, 3.071, 0.257], [0.016, 7.624, 9.29], [1.061, 7.082, 3.549], [4.944, 1.87, 8.31], [8.185, 5.673, 2.857], [4.497, 1.288, 2.659], [1.496, 5.06, 10.374], [0.573, 0.86, 7.115], [2.698, 4.16, 2.25], [4.29, 6.702, 2.463], [5.404, 6.435, 7.628], [7.526, 0.299, 2.15], [9.759, 4.222, 0.013], [7.674, 2.424, 0.139], [6.962, 3.945, 8.67], [9.454, 8.293, 3.928], [7.994, 3.061, 3.089], [1.918, 7.918, 0.562], [2.931, 5.697, 5.115], [10.531, 1.879, 1.888], [1.525, 10.479, 4.014], [1.976, 10.484, 9.067], [0.347, 5.118, 5.623], [10.071, 1.829, 4.829], [4.764, 3.911, 6.311], [10.736, 4.388, 2.876], [2.497, 10.694, 1.447], [9.321, 9.335, 7.333], [8.093, 1.64, 7.606], [1.248, 8.609, 6.148], [6.813, 8.517, 1.751], [4.756, 0.025, 10.62]], "Zn": [[2.795, 9.508, 5.566], [5.681, 8.073, 8.615], [6.335, 10.117, 0.67], [4.431, 5.431, 4.13], [0.515, 9.693, 7.622], [6.008, 2.497, 9.881], [8.375, 9.435, 2.814], [3.88, 5.56, 6.879], [2.851, 9.561, 10.715], [1.551, 4.571, 4.116], [5.663, 10.299, 5.688], [9.78, 1.961, 6.703], [1.085, 1.173, 5.201], [7.689, 7.223, 0.593], [6.143, 5.596, 9.349], [3.453, 10.449, 3.075], [9.041, 7.595, 8.414], [1.023, 4.395, 7.361], [10.736, 8.476, 0.365], [10.503, 5.955, 10.331], [2.435, 7.161, 2.284], [3.644, 2.854, 3.366], [0.763, 0.195, 2.177], [8.535, 8.45, 5.652], [0.458, 8.85, 4.214], [9.357, 5.033, 6.226]]}}, "run_times": ["r²SCAN response to a field in our DFT code, 4 runs (98 to 100 atoms): 27 to 28 s each on one H100."]}